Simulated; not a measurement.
{"formula": "SrSi7N10", "space_group": "Pc", "property": "surface energy and band edges", "of": {"face": "(0 1 0)", "termination": "N, with Sr at 0.45 Å, 2 Si at 0.97 Å and 2 N at 1.67 Å beneath it as cut"}, "method": {"name": "r²SCAN on a slab, with HSE06 for the band edges that are marked so", "program": "dft", "known_error": "In our tests on ten faces, ionisation energies were on average 0.4 eV off in HSE06 and 0.8 in r²SCAN, and up to 1.1 and 1.7 too low (MgO), and seven faces' affinities 0.3 and 0.4 eV off on average, and up to 0.9 and 1.2; the surface energy is untested."}, "notes": ["The band edges are the crystal's own, and leave out the face's states in the gap.", "The cut isn't flat, but goes round some atoms.", "The slab is bare and stoichiometric. A learned potential (PET-OMat) chose its cut and starting positions, from which r²SCAN relaxed it, with its middle held. A reconstruction may have been missed.", "The remaining notes are on the crystal's structure and ground state.", "The gap in r²SCAN is typically 20 to 30% too narrow, by our tests."], "caution": "Some of these results are doubtful; see the notes after them.", "values": {"surface_energy_J_per_m2": 2.17, "ionisation_energy_eV": 5.35, "electron_affinity_eV": 0.79, "ionisation_energy_hse06_eV": 5.94, "electron_affinity_hse06_eV": 0.62, "gap_at_face_eV": 2.54, "filled_surface_states_above_valence_top_eV": 0.71, "empty_surface_states_below_conduction_bottom_eV": 1.31, "tensile_surface_stress_averaged_over_directions_N_per_m": -0.1, "outer_atoms_move_out_from_slab_middle_A": {"N": -0.02}}, "structure": {"cell": {"a": 6.835, "b": 6.729, "c": 9.61, "beta": 106.11}, "sites": [["Sr", "2a", 0.005, 0.0507, 0.0054], ["Si", "2a", 0.1015, 0.3761, 0.3556], ["Si", "2a", 0.2852, 0.3654, 0.6721], ["Si", "2a", 0.4121, 0.0258, 0.3372], ["Si", "2a", 0.467, 0.3708, 0.9773], ["Si", "2a", 0.5972, 0.0267, 0.649], ["Si", "2a", 0.6548, 0.3805, 0.2811], ["Si", "2a", 0.8419, 0.395, 0.5913], ["N", "2a", 0.0635, 0.3821, 0.532], ["N", "2a", 0.2037, 0.156, 0.3335], ["N", "2a", 0.2471, 0.416, 0.8405], ["N", "2a", 0.3827, 0.1317, 0.6879], ["N", "2a", 0.4524, 0.4619, 0.1411], ["N", "2a", 0.5043, 0.1175, 0.9931], ["N", "2a", 0.6319, 0.1298, 0.3006], ["N", "2a", 0.6644, 0.4986, 0.4406], ["N", "2a", 0.7952, 0.1659, 0.6437], ["N", "2a", 0.872, 0.422, 0.2263]], "relaxed_in": "r²SCAN", "starting_structure": "a calculated one from the Materials Project", "slab": {"atoms": 108, "thickness_A": 20.2, "surface_cell": {"a": 6.83, "b": 9.61, "gamma": 106.1}}}, "ground_state": {"method": "r²SCAN", "program": "dft", "energy_above_hull_meV_per_atom": 16, "magnetic_order": "none"}, "notes_on_the_results": {"notes": ["The face's states suggest that broken Si–N bonds are left dangling, and a face that rebonds can have a far lower energy and other band edges.", "The cut breaks 9.5 Si–N (1.72 to 1.76 Å) and 3.2 Sr–N (3.15 Å) bonds per nm², besides 9.5 Sr–N (3.46 to 3.57 Å) contacts, for the two new faces together."]}, "run_times": {"this_property": ["The learned potential PET-OMat, first guess at the structure, which DFT may not use (36 atoms): 18 s on 4 vCPUs (AMD EPYC).", "The learned potential PET-OMat, screening and relaxations of candidate slabs, 5 runs: from 74 s (at most 128 atoms, 1 face) to 9.1 min (at most 128 atoms, 12 faces) on 16 vCPUs, summing to 24 min.", "r²SCAN single point, 20 runs: from 12 s (36 atoms, 36 k-points) to 6.6 min (108 atoms, 40 k-points, cell with vacuum) on 16 vCPUs (AMD EPYC), summing to 32 min.", "r²SCAN single point, 2 runs (36 atoms): 23 s (3×3×3 k-mesh) and 32 s (30 k-points) on 4 vCPUs (AMD EPYC).", "r²SCAN relaxation in a fixed cell, 7 runs (cell with vacuum): from 35 s (72 atoms, 6 k-points, 7 steps) to 6.7 min (108 atoms, 24 k-points, 8 steps) on 16 vCPUs (AMD EPYC), summing to 14 min.", "r²SCAN single point with band energies, 2 runs (108 atoms, 9 k-points, bands at 17 k-points, cell with vacuum): 99 s to 1.9 min each on 16 vCPUs (AMD EPYC).", "r²SCAN single point with band energies, 2 runs (36 atoms, bands at 1 k-point): 19 s (12 k-points) and 23 s (18 k-points) on 4 vCPUs (AMD EPYC).", "HSE06 single point with band energies (36 atoms, 12 k-points, bands at 1 k-point): 32 s on 16 vCPUs (AMD EPYC).", "HSE06 single point, 3 runs (72 atoms, cell with vacuum): from 13 min (4 k-points) to 47 min (6 k-points) on 16 vCPUs (AMD EPYC), summing to 76 min.", "Together these used 40 vCPU-hours.", "These runs were for 5 cuts of its faces together."]}}